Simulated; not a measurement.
{"formula": "SbAsSe3", "space_group": "Pnma", "property": "point defect", "of": {"defect": "Sb on As's site"}, "method": {"name": "r²SCAN+rVV10 supercell at one k-point, searched from several starting structures in PBEsol, corrected for its size, and set against HSE06's band edges", "program": "VASP 6.6.1, with our DFT code for the band edges and the permittivity, and pydefect 0.10.1 for the correction"}, "notes": ["Charges from +2 to −2 were calculated, in a supercell of 60 atoms whose images lie 9.6 Å apart. There, at one mean-value k-point, away from Γ, VASP relaxed 15 defect structures with PBEsol, and then, with r²SCAN+rVV10, the best at each charge that the defect held. A relaxation stops, often at its first step in the second functional, once it is predicted to gain under 4 meV more in the first or 8 meV in the second, and that gain is counted. One that runs out of steps may have up to 50 meV left. The size correction (after Kumagai and Oba) uses a static permittivity of 23 to 132 by axis.", "An electron that might trap itself beside it wasn't sought. Only the nearest neighbours are listed, so longer bonds may be left out.", "The remaining notes are on the crystal's structure and ground state.", "Without spin–orbit coupling, a narrow gap in r²SCAN+rVV10 of a compound of Sb, Te, Hg or Tl can be too wide as well as too narrow."], "values": {"host_band_gap_eV": 0.93, "stable_charges": [0], "further_charges_may_be_stable": true, "transition_levels": [], "formation_energy_with_fermi_level_at_valence_band_top_eV": {"0": 0.11}, "formation_energy_with_fermi_level_in_mid_gap_eV": 0.11, "growth_for_these_energies": {"favours_the_defect": "most", "chemical_potentials_from_elements_at_0_K_eV": {"Sb": -0.38, "As": 0.0}, "in_equilibrium_with": ["the phases into which the crystal would decompose, in its place", "solid As₂Se₃ from the Materials Project", "solid Sb₂Se₃ from the Materials Project"]}}, "structure": {"cell": {"a": 9.62, "b": 3.872, "c": 13.866}, "sites": [["Sb", "4c", 0.0293, 0.25, 0.1361], ["As", "4c", 0.1468, 0.25, 0.555], ["Se", "4c", 0.1656, 0.25, 0.9725], ["Se", "4c", 0.2991, 0.25, 0.7099], ["Se", "4c", 0.5023, 0.25, 0.1199]], "relaxed_in": "r²SCAN+rVV10", "starting_structure": "a calculated one from the Alexandria database"}, "ground_state": {"method": "r²SCAN+rVV10", "program": "our DFT code", "energy_above_hull_meV_per_atom": 14, "magnetic_order": "none"}, "notes_on_the_results": {"notes": ["Aligned by the mean electrostatic potential, HSE06's valence-band top lies 0.14 eV below r²SCAN+rVV10's, and its conduction-band bottom 0.14 eV above r²SCAN+rVV10's, whose gap is 0.65 eV with the supercell's settings. These values leave out spin–orbit coupling, which narrows the ground state's gap by 0.03 eV. Unless it is said below, a deep level stays put while those edges move, so its depth changes by that edge's shift.", "The defect is neutral at every Fermi level, with no level in the gap.", "At a charge of 0, it has 6 Se at 2.71 to 2.94 Å, where As had 6 Se at 2.57 to 2.88 Å.", "These energies put the crystal 14 meV per atom above its competing phases of other formulas, which is within the functional's error, so it is taken as level with them, which narrows the chemical potentials' range or fixes them.", "These further numbers aren't settled. A state at a charge of +2 isn't counted, since a carrier is too loosely held for this method to be trusted on its energy. If it is counted, then by r²SCAN+rVV10's own states, at +2 and 0, (+2/0) lies 0.08 eV above the valence-band top. A carrier in a wide orbital is counted from its band edge there, and moves with it from r²SCAN to HSE06. The energy of so spread a hole depends on the cell. At its one k-point, the perfect crystal's highest filled level lies 0.08 eV below the valence-band top."], "on_the_method": {"known_error": "This sort of defect wasn't checked systematically, but donors' levels deeper than 0.1 eV were 0.4 eV from measured ones on average, and anion vacancies' 0.6 eV; formation energies were 0.5 eV off for Schottky and Frenkel pairs, nearly all in halides, and a like calculation of neutral oxygen vacancies was 0.8 eV off."}}, "run_times": {"this_property": ["Our DFT code, r²SCAN single point, 2 runs (20 atoms): 14 s (20 k-points) and 42 s (72 k-points) on 4 vCPUs.", "Our DFT code, r²SCAN single point with band energies (20 atoms, 48 k-points, bands at 75 k-points): 3 s on one H100 GPU.", "Our DFT code, r²SCAN single point with band energies, 4 runs (20 atoms, 48 k-points): from 17 s (bands at 17 k-points) to 67 s (bands at 24 k-points) on 4 vCPUs, summing to 2.1 min.", "Our DFT code, HSE06 single point with band energies (20 atoms, 32 k-points, bands at 9 k-points): 10 min on 32 vCPUs (Intel Xeon).", "Our DFT code, r²SCAN single point with band energies (20 atoms, 48 k-points, bands at 4 k-points): 35 s on 4 vCPUs (Intel Xeon 6975P-C).", "Our DFT code, r²SCAN DFPT Γ-point phonons, permittivity and Born charges with their ground state (20 atoms, 72 k-points, further k-points of its own for the field's response): 14 s on one H100 GPU.", "pydefect, finite-size charge corrections, 13 runs: 2 to 4 s each on 4 vCPUs (AMD EPYC), summing to 33 s.", "Its runs, timed or not, include those on the perfect crystal, and any on an element, but not those behind its hull of competing phases."]}}